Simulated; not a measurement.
{"material": "amorphous Hf₀.₇Al₀.₃O₁.₁₃N₀.₄₈ on monolayer MoTe₂", "family": "amorphous insulators on monolayer channels", "design": {"channel": "MoTe2", "host": "Hf", "guest": "Al", "share": 0.3, "nitrogen": 0.3}, "what": "one cell of amorphous Hf₀.₇Al₀.₃O₁.₁₃N₀.₄₈", "formula": "Al12Hf29N20O46", "method": "Quenched from the melt with the learned potential PET-MAD, which also gave the vibrations, and relaxed with its cell in r²SCAN (our DFT code). The gap with vibrations is from one snapshot, so its difference from the gap at rest is noisy. A gap is at Γ. It passes over one filled level for every 20 anions, and up to as many empty ones that are spread over fewer than ten atoms. The optical permittivity is from r²SCAN in VASP.", "check_against_measurements": {"summary": "This method failed its check, against 20 barriers for holes by photoemission on MoS₂ and WS₂ of one or more layers. A change of insulator was 1.31 eV off (root mean square), where 0.5 was allowed and predicting no change gives 1.28. The values were 1.0 eV off, and the worst, one each of TiO₂ and ZnO, 2.5 eV. Three changes of channel on silica were 0.95 eV off, against 0.57. Six conduction edges by internal photoemission were from 0.4 eV too low to 1.4 eV too high. These figures are from before hydrogen was tethered to the anions in the melt. The channel's gap, which the barrier for electrons subtracts, is unchecked, as are the density, the permittivity and the bonds.", "properties": {}}, "caveats": ["By our own rule, a cell is partly crystallised if its cations' strongest Bragg peak is over half a perfect crystal's. Glassy ones have 0.15 to 0.4 of it, and some lie between.", "The hybrid's gaps of these glasses can miss those of real films by about 2 eV either way. Silica's is 9.9 eV against a measured 8.9 (Afanas'ev and Stesmans, 2000)."], "quench_ps": 14.4, "partly_crystallised": false, "density_g_cm3": 7.978, "optical_permittivity_zz": 4.541, "gap_ev": {"r2scan": 3.528, "hse06": 4.386, "dielectric_dependent_pbe0": 4.894, "dielectric_dependent_pbe0_with_vibrations": 4.845}, "cations": {"Al": {"anions_around": 4.333, "median_bond_angstrom": 1.82}, "Hf": {"anions_around": 6.069, "median_bond_angstrom": 2.13}}, "largest_force_left_ev_angstrom": 0.02, "structure_from_learned_potential": {"lattice_angstrom": [[11.068, 0.0, 0.0], [0.0, 11.068, 0.0], [0.0, 0.0, 11.068]], "sites_fractional": [["O", 0.1513, 0.283, 0.4203], ["O", 0.5681, 0.8507, 0.1199], ["N", 0.704, 0.6582, 0.9176], ["O", 0.3352, 0.7105, 0.2423], ["N", 0.4167, 0.2615, 0.3033], ["N", 0.4073, 0.8067, 0.4581], ["Hf", 0.4971, 0.1174, 0.3695], ["Hf", 0.3124, 0.5685, 0.128], ["Hf", 0.4189, 0.1511, 0.6486], ["O", 0.1483, 0.4103, 0.6221], ["Hf", 0.4606, 0.44, 0.9181], ["O", 0.9366, 0.4858, 0.3349], ["N", 0.7212, 0.3663, 0.2685], ["Hf", 0.7568, 0.5011, 0.0008], ["Hf", 0.6829, 0.5705, 0.3179], ["O", 0.2296, 0.1716, 0.6873], ["Al", 0.2889, 0.9149, 0.4866], ["Hf", 0.0875, 0.4703, 0.4473], ["O", 0.7936, 0.0896, 0.7475], ["O", 0.9907, 0.279, 0.7532], ["Al", 0.0484, 0.9228, 0.5062], ["Al", 0.5753, 0.819, 0.4886], ["Hf", 0.5334, 0.3653, 0.2008], ["O", 0.8957, 0.1419, 0.2727], ["N", 0.1765, 0.4771, 0.2619], ["N", 0.1691, 0.1678, 0.1686], ["Hf", 0.0601, 0.0427, 0.2595], ["O", 0.9493, 0.9151, 0.38], ["O", 0.4783, 0.5461, 0.5534], ["N", 0.9349, 0.3521, 0.5264], ["Al", 0.828, 0.3835, 0.4038], ["O", 0.9337, 0.8302, 0.6144], ["O", 0.3635, 0.3941, 0.0956], ["O", 0.7791, 0.0304, 0.535], ["Hf", 0.0678, 0.2337, 0.5875], ["N", 0.2839, 0.4523, 0.83], ["Al", 0.8982, 0.7843, 0.2919], ["N", 0.7997, 0.886, 0.208], ["O", 0.2452, 0.5679, 0.4856], ["Al", 0.1441, 0.496, 0.9079], ["N", 0.0328, 0.0527, 0.607], ["O", 0.4044, 0.3336, 0.6195], ["O", 0.7143, 0.2929, 0.6877], ["Hf", 0.02, 0.5291, 0.1741], ["Hf", 0.1475, 0.9999, 0.7715], ["Al", 0.687, 0.1331, 0.6315], ["Al", 0.0808, 0.2035, 0.0259], ["N", 0.5699, 0.1982, 0.5229], ["O", 0.1673, 0.9677, 0.3905], ["O", 0.4761, 0.0566, 0.0096], ["Hf", 0.1041, 0.7121, 0.6935], ["O", 0.3838, 0.0006, 0.2383], ["Hf", 0.6345, 0.6551, 0.7523], ["Hf", 0.7341, 0.7781, 0.0568], ["O", 0.1224, 0.3464, 0.9678], ["O", 0.8301, 0.4219, 0.8505], ["O", 0.7259, 0.9552, 0.9854], ["O", 0.1724, 0.8502, 0.5826], ["N", 0.4273, 0.2539, 0.8582], ["O", 0.3262, 0.953, 0.7641], ["O", 0.0108, 0.7073, 0.2105], ["O", 0.7978, 0.5899, 0.6708], ["Hf", 0.4012, 0.6215, 0.4088], ["Al", 0.8373, 0.7046, 0.5611], ["O", 0.5951, 0.9468, 0.3891], ["O", 0.5822, 0.7176, 0.3598], ["O", 0.4029, 0.614, 0.9774], ["O", 0.0464, 0.5606, 0.7975], ["Hf", 0.5864, 0.3839, 0.593], ["O", 0.5524, 0.4876, 0.762], ["Al", 0.5455, 0.1465, 0.8921], ["Hf", 0.2904, 0.0296, 0.0655], ["N", 0.4983, 0.5235, 0.275], ["O", 0.7043, 0.4673, 0.4758], ["Hf", 0.7829, 0.2357, 0.1464], ["O", 0.8205, 0.6945, 0.401], ["N", 0.6497, 0.1146, 0.217], ["O", 0.2905, 0.8547, 0.0227], ["O", 0.5625, 0.0868, 0.7404], ["Hf", 0.2465, 0.304, 0.2652], ["O", 0.5037, 0.7695, 0.7809], ["N", 0.1848, 0.1075, 0.9275], ["Hf", 0.3422, 0.7895, 0.8462], ["N", 0.1352, 0.8128, 0.8433], ["Hf", 0.8314, 0.236, 0.847], ["O", 0.3712, 0.0523, 0.503], ["O", 0.899, 0.4203, 0.0917], ["O", 0.759, 0.6215, 0.1589], ["O", 0.6804, 0.7686, 0.5956], ["O", 0.9662, 0.9792, 0.8244], ["Hf", 0.7707, 0.0103, 0.338], ["Hf", 0.314, 0.4929, 0.65], ["Hf", 0.095, 0.7806, 0.0274], ["Al", 0.8878, 0.9896, 0.6661], ["O", 0.0011, 0.6041, 0.5647], ["Al", 0.6107, 0.0085, 0.0893], ["N", 0.9181, 0.1715, 0.0121], ["Hf", 0.9079, 0.9817, 0.9918], ["O", 0.9149, 0.7909, 0.9944], ["N", 0.0698, 0.9497, 0.1083], ["O", 0.2792, 0.6682, 0.7137], ["Hf", 0.2499, 0.2689, 0.8413], ["Hf", 0.9294, 0.4613, 0.6917], ["O", 0.6858, 0.1896, 0.9596], ["Hf", 0.4579, 0.8404, 0.2617], ["N", 0.6088, 0.4041, 0.0313], ["N", 0.1468, 0.5969, 0.0391]]}, "structure_after_r2scan": {"lattice_angstrom": [[10.869, -0.063, 0.024], [-0.063, 11.347, 0.035], [0.024, 0.035, 10.998]], "sites_fractional": [["O", 0.1504, 0.2857, 0.418], ["O", 0.565, 0.8493, 0.1138], ["N", 0.7115, 0.6555, 0.9163], ["O", 0.3395, 0.7122, 0.242], ["N", 0.419, 0.2591, 0.3014], ["N", 0.4047, 0.8048, 0.4622], ["Hf", 0.4968, 0.1165, 0.3656], ["Hf", 0.326, 0.5681, 0.1324], ["Hf", 0.4162, 0.1544, 0.6447], ["O", 0.1481, 0.4083, 0.6252], ["Hf", 0.4622, 0.4325, 0.9214], ["O", 0.9356, 0.4907, 0.3362], ["N", 0.7263, 0.3524, 0.2658], ["Hf", 0.7618, 0.5019, 0.0014], ["Hf", 0.6852, 0.5802, 0.3207], ["O", 0.225, 0.1711, 0.6813], ["Al", 0.2906, 0.915, 0.4911], ["Hf", 0.0901, 0.469, 0.4482], ["O", 0.7946, 0.0964, 0.7438], ["O", 0.9911, 0.2775, 0.7531], ["Al", 0.0468, 0.9219, 0.5085], ["Al", 0.5737, 0.8167, 0.4922], ["Hf", 0.5373, 0.3698, 0.2054], ["O", 0.8941, 0.1298, 0.2695], ["N", 0.1827, 0.4801, 0.2686], ["N", 0.1699, 0.1686, 0.1676], ["Hf", 0.0635, 0.0427, 0.2627], ["O", 0.9487, 0.9138, 0.3808], ["O", 0.4786, 0.5472, 0.5522], ["N", 0.932, 0.3542, 0.5269], ["Al", 0.8272, 0.3844, 0.4004], ["O", 0.9315, 0.8301, 0.6151], ["O", 0.3634, 0.3919, 0.1024], ["O", 0.7709, 0.0267, 0.5355], ["Hf", 0.0632, 0.2335, 0.5828], ["N", 0.2843, 0.4531, 0.8343], ["Al", 0.902, 0.7846, 0.2949], ["N", 0.795, 0.8749, 0.2128], ["O", 0.2419, 0.5734, 0.4943], ["Al", 0.1442, 0.4969, 0.9154], ["N", 0.0283, 0.0542, 0.6015], ["O", 0.4004, 0.3366, 0.62], ["O", 0.7085, 0.293, 0.689], ["Hf", 0.0278, 0.5408, 0.1791], ["Hf", 0.1444, 0.0033, 0.7649], ["Al", 0.6842, 0.1359, 0.6296], ["Al", 0.0793, 0.207, 0.026], ["N", 0.5676, 0.2011, 0.5201], ["O", 0.1692, 0.9663, 0.3931], ["O", 0.4703, 0.0496, 0.003], ["Hf", 0.1028, 0.7121, 0.6983], ["O", 0.38, 0.9984, 0.236], ["Hf", 0.6327, 0.6512, 0.7542], ["Hf", 0.7355, 0.7774, 0.054], ["O", 0.1225, 0.3466, 0.9695], ["O", 0.8283, 0.4185, 0.8498], ["O", 0.7321, 0.9535, 0.9862], ["O", 0.1711, 0.8535, 0.5885], ["N", 0.4198, 0.2524, 0.8574], ["O", 0.3279, 0.9596, 0.755], ["O", 0.0184, 0.7146, 0.2136], ["O", 0.7944, 0.5846, 0.6703], ["Hf", 0.397, 0.6257, 0.4097], ["Al", 0.8403, 0.7004, 0.5645], ["O", 0.5896, 0.9422, 0.3901], ["O", 0.5819, 0.7183, 0.362], ["O", 0.4228, 0.5996, 0.9856], ["O", 0.0468, 0.5611, 0.8026], ["Hf", 0.585, 0.3842, 0.5914], ["O", 0.5482, 0.4865, 0.762], ["Al", 0.5368, 0.1461, 0.8908], ["Hf", 0.2808, 0.0296, 0.0632], ["N", 0.4988, 0.5261, 0.2753], ["O", 0.7014, 0.4659, 0.4692], ["Hf", 0.7729, 0.2202, 0.1456], ["O", 0.8241, 0.6939, 0.4035], ["N", 0.6456, 0.0994, 0.2152], ["O", 0.2941, 0.856, 0.0181], ["O", 0.5588, 0.0907, 0.7391], ["Hf", 0.2492, 0.3069, 0.2586], ["O", 0.5079, 0.7714, 0.7837], ["N", 0.1778, 0.1103, 0.9219], ["Hf", 0.3424, 0.8039, 0.8385], ["N", 0.1344, 0.8189, 0.8429], ["Hf", 0.8271, 0.2375, 0.8466], ["O", 0.3735, 0.0506, 0.5021], ["O", 0.9168, 0.444, 0.0812], ["O", 0.7571, 0.6222, 0.1577], ["O", 0.6808, 0.7635, 0.5967], ["O", 0.9614, 0.9764, 0.8183], ["Hf", 0.7686, 0.0, 0.3369], ["Hf", 0.3164, 0.4969, 0.6549], ["Hf", 0.1042, 0.7823, 0.0306], ["Al", 0.8812, 0.9901, 0.6636], ["O", 0.9994, 0.605, 0.5686], ["Al", 0.6069, 0.0032, 0.0803], ["N", 0.9148, 0.1706, 0.0113], ["Hf", 0.9159, 0.982, 0.9892], ["O", 0.9194, 0.7979, 0.9979], ["N", 0.0804, 0.9515, 0.1101], ["O", 0.28, 0.6706, 0.7188], ["Hf", 0.2408, 0.2739, 0.833], ["Hf", 0.9304, 0.4604, 0.6936], ["O", 0.6787, 0.1817, 0.9624], ["Hf", 0.4588, 0.8447, 0.2618], ["N", 0.6154, 0.3968, 0.0325], ["N", 0.1569, 0.6022, 0.0415]]}, "run_times": ["r²SCAN and HSE06 on the channel in our DFT code, 2 runs (3 to 12 atoms): 17 to 235 s each on 16 vCPUs (AMD EPYC, Intel Xeon).", "melt, quench and vibrations of the glass with PET-MAD, 6 runs (107 atoms): 2,194 to 2,642 s each on 4 vCPUs (AMD EPYC).", "r²SCAN relaxation of the glass in our DFT code, 6 runs (107 atoms): 105 to 337 s each on 16 vCPUs (AMD EPYC, Intel Xeon).", "levels of the glass in our DFT code, once with HSE06 and twice with dielectric-dependent PBE0, 6 runs (107 atoms): 525 to 742 s each on 16 vCPUs (AMD EPYC, Intel Xeon).", "melt and quench of the film with PET-MAD, 16 runs (160 atoms): 1,606 to 3,348 s each on 4 vCPUs (AMD EPYC, Intel Xeon).", "relaxation of the sheet on the film with PET-MAD and D3, 16 runs (196 atoms): 418 to 802 s each on 4 vCPUs (AMD EPYC, Intel Xeon).", "r²SCAN+rVV10 relaxation of the stack in our DFT code, 16 runs (196 atoms): 125 to 817 s each on 16 vCPUs (AMD EPYC, Intel Xeon)."]}